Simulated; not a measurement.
{"formula": "Y2CuFeO6", "space_group": "P2_1/c", "property": "surface energy and band edges", "of": {"face": "(0 1 0)", "termination": "2 O, with Y at 0.70 Å beneath it as cut"}, "method": {"name": "r²SCAN+U (U = 2.5 eV on Fe) on a slab, with HSE06 for the band edges that are marked so", "program": "dft", "known_error": "Magnets with a gap are untested, and on ten faces of other crystals ionisation energies were on average 0.8 eV too low in r²SCAN and 0.4 eV off in HSE06, and up to 1.7 and 1.1 too low. No slab in those tests had a U."}, "notes": ["The slab was started in the crystal's magnetic order, and no other was tried at the face.", "The band edges are the crystal's own, and leave out the face's states in the gap.", "The moments are sizes, for each element's outermost atoms, however deep those lie. Each is within a sphere whose radius is about 0.4 of its atom's shortest bond, so a change in that bond at the face changes the value by that alone.", "The cut breaks 15.2 Y–O (2.29 to 2.47 Å), 5.1 Cu–O (2.02 Å) and 5.1 Fe–O (2.01 Å) bonds per nm², for the two new faces together.", "With a U, the d or f electrons at a face may have several states, and no other was sought.", "The slab is bare and stoichiometric. A learned potential (PET-OMat) chose its cut and starting positions, from which r²SCAN+U relaxed it, with its middle held. A reconstruction may have been missed.", "The remaining notes are on the crystal's structure and ground state.", "r²SCAN binds monovalent Cu in oxides too weakly against divalent Cu and the metal, by about 0.1 eV for each Cu atom in our test against measurement. So it makes Cu₂O unstable against CuO and Cu, though the real one is stable.", "r²SCAN+U can choose the wrong magnetic order, or give one to a crystal that really has none."], "caution": "The crystal's structure or ground state is in some doubt; see the notes after the results.", "values": {"surface_energy_J_per_m2": 1.41, "ionisation_energy_eV": 6.02, "electron_affinity_eV": 5.18, "ionisation_energy_hse06_eV": 6.49, "electron_affinity_hse06_eV": 4.82, "gap_at_face_eV": 0.53, "filled_surface_states_above_valence_top_eV": 0.32, "tensile_surface_stress_averaged_over_directions_N_per_m": 1.7, "outer_atoms_move_out_from_slab_middle_A": {"O": -0.21}, "moment_within_spheres_of_topmost_atoms_μB": {"Cu": 0.14, "Fe": 3.66}, "their_moment_within_spheres_in_the_crystal_μB": {"Cu": 0.91, "Fe": 3.8}}, "structure": {"cell": {"a": 5.246, "b": 5.57, "c": 9.153, "beta": 124.63}, "sites": [["Y", "4e", 0.2309, 0.0713, 0.7497], ["Cu", "2a", 0, 0, 0], ["Fe", "2d", 0.5, 0, 0.5], ["O", "4e", 0.1411, 0.1955, 0.4463], ["O", "4e", 0.2523, 0.6984, 0.445], ["O", "4e", 0.3563, 0.0351, 0.25]], "relaxed_in": "r²SCAN+U (U = 2.5 eV on Fe)", "starting_structure": "a calculated one from the Alexandria database", "slab": {"atoms": 60, "thickness_A": 16.7, "surface_cell": {"a": 5.25, "b": 7.53, "gamma": 90.3}}}, "ground_state": {"method": "r²SCAN+U", "program": "dft", "energy_above_hull_meV_per_atom": 8, "magnetic_order": "ferrimagnetic"}, "notes_on_the_results": {"notes": ["The remaining notes are on the crystal's structure and ground state.", "The crystal has moments on Cu, which has no U, and in our tests on such compounds the gap in r²SCAN+U was typically a third of HSE06's."]}, "run_times": {"this_property": ["The learned potential PET-OMat, first guess at the structure, which DFT may not use (20 atoms): 10 s on 4 vCPUs (AMD EPYC).", "The learned potential PET-OMat, screening and relaxations of candidate slabs, 4 runs: from 88 s (at most 96 atoms, 1 face) to 8.7 min (at most 96 atoms, 14 faces) on 16 vCPUs, summing to 15 min.", "r²SCAN+U relaxation in a fixed cell, 10 runs (spin-polarised, cell with vacuum): from 45 s (40 atoms, 15 k-points, 6 steps) to 5.5 min (80 atoms, 9 k-points, 8 steps) on 16 vCPUs, summing to 26 min.", "r²SCAN+U single point, 18 runs (spin-polarised): from 13 s (20 atoms, 168 k-points) to 3.5 min (120 atoms, 12 k-points, cell with vacuum) on 16 vCPUs, summing to 22 min.", "r²SCAN+U single point with band energies, 6 runs (spin-polarised): from 12 s (20 atoms, 96 k-points, bands at 1 k-point) to 6.7 min (120 atoms, 12 k-points, bands at 17 k-points, cell with vacuum) on 16 vCPUs, summing to 20 min.", "r²SCAN+U single point with band energies (20 atoms, 36 k-points, bands at 1 k-point, spin-polarised): 16 s on 4 vCPUs (AMD EPYC).", "HSE06 single point with band energies (20 atoms, 36 k-points, bands at 6 k-points, spin-polarised): 53 s on 16 vCPUs (Intel Xeon).", "HSE06 single point, 5 runs (spin-polarised, cell with vacuum): from 3.3 min (40 atoms, 9 k-points) to 14 min (80 atoms, 6 k-points) on 16 vCPUs, summing to 42 min.", "Together these used 34 vCPU-hours.", "These runs were for 5 cuts of its faces together."]}}